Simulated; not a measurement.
{"formula": "NbMoSn4", "space_group": "I4/mcm", "property": "magnetic ground state among collinear orders", "method": {"name": "r²SCAN", "program": "dft", "known_error": "On metals with no moment on V to Ni or in an f shell in our tests, it told rightly whether a magnet has a net moment or is an antiferromagnet in 4 of 7, gave moments to 7 of 18 that have no magnetic order, and made weak magnets' moments several times too large. Its competing phases and elements may have used any of our builds. Put on one zero, their energies agreed within 0.13 meV per atom in nine of ten, but about one magnetic run in fifty ended in another state."}, "notes": ["The moments are spins alone, and a site's is that within a sphere whose radius is about 0.4 of its atom's shortest bond.", "The values with spin–orbit coupling rest on a further run, with no atom moved and the spins started along c. All the others leave it out.", "r²SCAN puts grey tin, the reference for Sn, about 0.1 eV per atom too far below white tin, the metal (against the real difference in Mehl et al., arXiv:2010.07168). So a metal's formation energy can be about 0.1 eV too high for each Sn atom, as our fit to measured intermetallics also finds, with a wide scatter. That changes its energy above the hull only where elemental Sn is a competing phase.", "r²SCAN can give a metal moments that are too large, or that the real one lacks, and can choose the wrong order."], "caution": "Some of these results are doubtful; see the notes after them.", "structure": {"cell": {"a": 6.846, "c": 11.25}, "sites": [["Nb", "4c", 0, 0, 0], ["Mo", "4a", 0, 0, 0.25], ["Sn", "16l", 0.1525, 0.6525, 0.135]], "relaxed_in": "r²SCAN", "starting_structure": "a calculated one from the Alexandria database"}, "values": {"magnetic_order": "antiferromagnetic", "kind_of_order_is_decided_in_this_method": true, "net_moment_μB_per_formula_unit": 0.0, "site_moments_μB": {"Nb": [0.69, -0.69], "Mo": [0.17, -0.17]}, "with_spin_orbit": {"sizes_of_spin_moments_μB": {"Nb": 0.69, "Mo": 0.16}}, "without_it_on_the_same_k_points": {"sizes_of_spin_moments_μB": {"Nb": 0.7, "Mo": 0.16}}, "list_of_orders": [{"order": "the ground state's order (spins opposed in all of the Nb–Nb pairs at 4.84 Å and none at 5.63 Å)", "energy_meV_per_magnetic_atom": -16.3}, {"order": "spins opposed in half of the Nb–Nb pairs at 4.84 Å and none at 5.63 Å", "energy_meV_per_magnetic_atom": -12.1}, {"order": "spins opposed in half of the Nb–Nb pairs at 4.84 Å and all at 5.63 Å", "energy_meV_per_magnetic_atom": -5.5}, {"order": "parallel spins", "energy_meV_per_magnetic_atom": 0}]}, "ground_state": {"method": "r²SCAN", "program": "dft", "energy_above_hull_meV_per_atom": 79}, "notes_on_the_results": {"notes": ["By their coarse meshes of k-points, the list's energies can be several meV off.", "Spins are opposed in all of the Nb–Nb pairs at 4.84 Å and in none at 5.63 Å. The spins form alternating (100) layers, 3.4 Å apart.", "This is the lowest state found from eight collinear starts. The list's distances and energies, per Nb, are from rougher runs with fewer k-points, on the structure relaxed from parallel spins. With the full k-points, and relaxed only where that promised a gain, this state lies 14.6 meV per Nb below parallel spins. Relaxing this order promised next to no gain, so its structure is the one to which the parallel start relaxed. The list leaves out further states, from +2.2 up."]}}